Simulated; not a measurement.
{"fragment": "CHCHCHCHCH", "formula": "C5H5", "face": "hexagonal MoSi₂(10-11)", "about": "Part of a network of reactions for the thermal atomic layer deposition of MoSi2 on itself. The slab was cut from the crystal at rev-vdW-DF2's lattice (a = 4.612, c = 6.600 Å), and is 6.8 Å thick, with its lowest 45% of atoms held and Si outermost. In rev-vdW-DF2 it had the lowest surface energy, by only 0.7%, of 24 endings of 6 low-index faces that aren't polar, each in its smallest cell, at chemical potentials midway between those of the film's equilibria with its two neighbouring solids. In rev-vdW-DF2's tests of this slab with Cl, CO and an adatom, a finer k-mesh than the energies' moved an energy of adsorption by up to 0.02 eV (1.5%), a wider cell (where the site was the same) by 0.02 eV (1.3%), and more held layers by 0.03 eV (2.0%), where the percentages are of those energies' mean size. The solid MoSi2 of a cycle's reactions is the usual form, against which this one's static energy is +0.028 eV an atom in rev-vdW-DF2. The film is taken to be this form of the crystal, though it may grow in another, or be amorphous.", "method": "Plane-wave PAW DFT. rev-vdW-DF2 made the structures and vibrations, from starts that learned potentials proposed, and r²SCAN+rVV10, optB88-vdW and RPBE are single points on those structures. optB88-vdW is close kin to rev-vdW-DF2, so their agreement shows little, and RPBE has no dispersion, so it binds large fragments too weakly. A star marks what is adsorbed. Each fragment is alone in its cell on a clean face, where a film that grows is crowded and rough. Energies are electronic, with no zero-point energy unless they say so. The slab is Mo18Si42, with its lowest 27 atoms held, in a cell of 1.07 nm² by 22.5 Å, with a dipole correction. Its k-mesh is 2×2 shifted for structures and 3×3 for energies, which are extrapolated from a Gaussian smearing of 0.2 eV. Each energy had a search for lower electronic states. rev-vdW-DF2's also tested for a magnet, and the other methods have spin only where it found one. Free molecules and solids were relaxed in rev-vdW-DF2 too, in cells and meshes of their own, and each method has one cutoff for them and the slab. Atoms count as bonded within 1.22 times the sum of their covalent radii plus 0.1 Å, and hollows of different stacking aren't told apart. Wavenumbers are with the slab held still, so by the reduced mass the stretch of a bond to one of its atoms is too low, by up to about half where that atom is much the lighter.", "search": "The learned potential PET-MAD relaxed 112 starts, which were made by docking it at random sites. It then tried 96 changes to the lowest. Another learned potential relaxed 144 more starts. DFT relaxed 5 of the proposed structures.", "known_errors": ["Against 9 binding energies of H, O and small molecules on Ru, Rh and Ir, derived from measurements, the mean absolute error was 0.33 eV (29% of the mean size) in rev-vdW-DF2, 0.49 (43%) in r²SCAN+rVV10, 0.33 (29%) in optB88-vdW and 0.29 (25%) in RPBE. In rev-vdW-DF2, all of them were too strong. RPBE's error is mostly that of NH₃ and two alkanes, which it binds too weakly or not at all. In rev-vdW-DF2, 7 differences between them of over 0.2 eV (0.61 on average) were 25% off, and 100% had the right sign. So rev-vdW-DF2 missed our pass mark (0.2 eV and 25%, with differences under 50% off and 85% right in sign). Trends between faces are barely tested. No measured case had a halogen, a precursor or a large ligand, or was on Mo or a compound.", "A random 75 early fragments were searched again, about three times as hard and from another seed. In rev-vdW-DF2 that found a state over 0.1 eV lower (3% of a mean formation energy) in 6 of them, by at most 0.8 eV. The larger ones among them had had about 50 to 65 starts on PET-MAD, where later ones have 112."], "first_starts_that_became_something_else_on_PET-MAD": {"(Cp)*": 4, "cyclo[CH(CH)CHCHCH]*": 2, "cyclo[CH(CHCH)CHCH]*": 1}, "formation_energy_eV": {"reaction": "5 CH4(g) → CHCHCHCHCH* + 7.5 H2(g)", "rev-vdW-DF2": 4.82, "r²SCAN+rVV10": 5.36, "optB88-vdW": 4.77, "RPBE": 6.45, "range": "1.68 eV, 31% of their mean size (0.59 eV without RPBE)", "signs": "agree"}, "in_rev-vdW-DF2": {"bonded": "C to 1 Mo and 1 Si; C to 2 Si", "bonds_to_the_slab_Å": {"C1–Si(s)": [1.87], "C1–Mo(s)": [2.37], "C9–Si(s)": [1.92, 1.94]}, "own_bonds_Å": {"C1–C3": 1.4, "C3–C5": 1.44, "C5–C7": 1.36, "C7–C9": 1.47}, "bader_charge_e": -2.08, "bader_charges_e": {"C1": -0.88, "C3": -0.07, "C5": -0.02, "C7": -0.03, "C9": -1.25}, "work_function_eV": {"clean": 5.07, "with_it": 4.41}, "d_band_centre_of_the_bonded_atoms_when_clean_eV": -0.1, "largest_move_of_a_slab_atom_Å": 0.57, "wavenumbers_cm-1": "100 120 216 245 378 400 465 533 565 581 706 767 822 839 888 922 943 1014 1145 1151 1227 1286 1380 1431 1541 2988 3006 3016 3029 3083", "poses_and_their_eV_above_it_on_the_structures_mesh": [["C to 1 Mo and 1 Si; C to 2 Si", 0.0], ["C to 2 Si; C to 1 Mo; C to 1 Mo and 1 Si", 0.16], ["C to 1 Mo and 1 Si (×3); C to 1 Si", 0.36], ["C to 2 Si; C to 1 Mo; C to 1 Mo and 2 Si", 0.45], ["C to 1 Mo and 1 Si (×2); C to 1 Si; C to 1 Mo", 0.56]], "structure_Å": "C1 0.00 0.00 0.80; H2 0.76 -0.78 0.83; C3 0.26 1.12 1.60; H4 1.27 1.23 2.00; C5 -0.73 1.93 2.27; H6 -0.36 2.74 2.90; C7 -2.06 1.62 2.32; H8 -2.68 2.17 3.04; C9 -2.77 0.66 1.47; H10 -3.67 0.21 1.92; Mo(s) 0.73 1.15 -1.15; Si(s) -1.73 -0.49 0.30; Si(s) -3.21 1.65 -0.11"}, "run_times": ["a search for a fragment's poses with the learned potential PET-MAD (70 atoms): 487 s on 16 vCPUs (AMD EPYC).", "relaxations with a learned potential, and not DFT (70 atoms): 19 s on one shared H100.", "rev-vdW-DF2 relaxation of a slab, 6 runs (60 to 70 atoms): 35 to 115 s each on 16 vCPUs (AMD EPYC, Intel Xeon).", "rev-vdW-DF2 single point on a slab, with a search for lower electronic states, 3 runs (60 to 70 atoms): 17 to 382 s each on 16 vCPUs (AMD EPYC, Intel Xeon).", "r²SCAN+rVV10 single point on a slab, with a search for lower electronic states, 2 runs (60 to 70 atoms): 61 to 303 s each on 16 vCPUs (AMD EPYC, Intel Xeon).", "optB88-vdW single point on a slab, with a search for lower electronic states, 2 runs (60 to 70 atoms): 32 to 101 s each on 16 vCPUs (AMD EPYC, Intel Xeon).", "RPBE single point on a slab, with a search for lower electronic states, 2 runs (60 to 70 atoms): 34 to 54 s each on 16 vCPUs (Intel Xeon).", "rev-vdW-DF2 force constants of an adsorbate by finite differences in the DFT code, 2 runs (70 atoms): 263 to 412 s each on 16 vCPUs (AMD EPYC, Intel Xeon)."]}